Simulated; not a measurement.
{"formula": "Fe3PtSb8", "space_group": "P2/m", "property": "magnetic moments under pressure", "method": {"name": "r²SCAN, from cells of slightly less and more volume with the shape and atoms relaxed, at 0 K", "program": "dft", "known_error": "In our tests of r²SCAN on three strongly magnetic metals, the net moment's fall with pressure was within 12% of the measured one in two of them, but three times too small in YFe₂, and in 29 crystals whose d ln m/d ln V was 1 or more, another meta-GGA found no magnetic order in half, and typically differed by a factor of two in the rest."}, "notes": ["The values leave out spin–orbit coupling.", "The remaining notes are on the crystal's structure and ground state.", "r²SCAN puts the magnetic metals Cr, Fe and Co too low in energy beside many of their compounds, so one that has been made can seem unstable, most of all where that element is among its competing phases.", "r²SCAN can give a metal moments that are too large, or that the real one lacks, and can choose the wrong order."], "caution": "The crystal's structure or ground state is in some doubt; see the notes after the results.", "values": {"log_moment_slope_with_log_volume": 3.76, "hydrostatic_bulk_modulus_GPa": 62.0}, "structure": {"cell": {"a": 5.6, "b": 3.559, "c": 13.079, "beta": 89.72}, "sites": [["Fe", "1a", 0, 0, 0], ["Fe", "2n", 0.4998, 0.5, 0.7509], ["Pt", "1c", 0, 0, 0.5], ["Sb", "2m", 0.2023, 0, 0.6863], ["Sb", "2m", 0.2065, 0, 0.1794], ["Sb", "2n", 0.3029, 0.5, 0.9282], ["Sb", "2n", 0.3137, 0.5, 0.4254]], "relaxed_in": "r²SCAN", "starting_structure": "a calculated one, made by putting other elements into a structure from the Materials Project or the Crystallography Open Database and relaxing it with the learned potential PET-OMat"}, "ground_state": {"method": "r²SCAN", "program": "dft", "energy_above_hull_meV_per_atom": 71, "magnetic_order": "antiferromagnetic", "kind_of_order_is_decided_in_this_method": false}, "notes_on_the_results": {"notes": ["With 2% less and more volume (steps of 0.02 in ln V), and the shape and atoms relaxed, in the same magnetic order, the pressure changes by +1.06 and −1.42 GPa, which is a bulk modulus of 62.0 GPa. Each 1% of volume changes a by −0.22%, b by 1.04% and c by 0.18%, and the angles too.", "The integral of the spin density's size, which is 0.51 μB per atom, changes by −8.36% when squeezed and by +6.69% when stretched, so d ln m/d ln V is 3.76.", "The remaining notes are on the crystal's structure and ground state.", "The magnetic order is undecided, since the lowest states are too close to rank with confidence."]}, "run_times": {"this_property": ["r²SCAN relaxation in a fixed cell, 9 runs (24 atoms, 180 k-points, spin-polarised): from 94 s (3 steps) to 2.7 min (4 steps) on 16 vCPUs, summing to 19 min."]}}